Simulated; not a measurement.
{"formula": "AgCu2PdF8", "space_group": "C2/m", "property": "relaxed structure and formation energy", "method": {"name": "r²SCAN", "program": "dft", "known_error": "On oxides and halides in our tests, it missed measured formation enthalpies by 0.07 eV per atom and volumes by 1% on average. Its competing phases and elements may have used any of our builds. Put on one zero, their energies agreed within 0.13 meV per atom in nine of ten, but about one magnetic run in fifty ended in another state."}, "notes": ["A learned potential took the relaxation's first steps, and DFT finished it. No distortion of lower symmetry was looked for, except any that an order of spins or orbitals brings, so the crystal may be unstable against one.", "The hull is built from a list of measured and predicted phases of these elements, in the same method. Most of those were relaxed by a learned potential and then loosely by DFT, which in a few left the potential's cell as it was.", "In our tests the cohesive energies of 22 transition metals missed by 0.4 eV per atom on average, and a compound carries its elements' errors in proportion.", "The states at the Fermi level are averaged over about 0.1 eV.", "A label such as F1 counts that element's sites, in the structure's order.", "Our list of phases has no other structure of this formula, so none was compared.", "Without a U, r²SCAN can turn an insulating oxide or halide with moments into a metal.", "r²SCAN can give a metal moments that are too large, or that the real one lacks, and can choose the wrong order."], "caution": "Some of these results are doubtful; see the notes after them.", "values": {"formation_energy_eV_per_atom": -1.592, "energy_above_hull_meV_per_atom": 40, "cohesive_energy_eV_per_atom": 3.41, "band_gap_eV": 0.0, "states_at_fermi_level_per_eV_per_atom": 0.27, "unenhanced_sommerfeld_coefficient_mJ_per_K2_per_mol_of_atoms": 0.64, "density_g_per_cm3": 5.32, "volume_Å3_per_atom": 12.83, "magnetic_order": "ferrimagnetic", "kind_of_order_is_decided_in_this_method": false, "net_moment_μB_per_formula_unit": 1.0, "dimensions_of_bonding": 3, "is_polar": false, "nearest_neighbours_Å": {"Cu–F": 1.89, "Pd–F": 2.1, "Ag–F": 2.15}, "neighbours": {"Ag": "6 F (2 at 2.15 and 4 at 2.33 Å) [AgF₆ octahedron, angles 78 to 102°]", "Cu": "6 F (4 at 1.89 to 1.93 and 2 at 2.31 Å) [CuF₆ octahedron, uneven bonds, angles 73 to 107°]", "Pd": "6 F (2 at 2.10 and 4 at 2.15 Å) [PdF₆ octahedron, angles 87 to 93°]", "F1": "2 Cu at 1.93 and 2.31 Å and 1 Pd at 2.10 Å", "F2": "2 Cu at 1.92 and 2.31 Å and 1 Ag at 2.15 Å", "F3": "1 Cu at 1.89 Å, 1 Pd at 2.15 Å and 1 Ag at 2.33 Å"}, "shortest_distances_of_other_pairs_Å": {"Cu–Cu": 3.32, "Ag–Pd": 3.37, "Ag–Cu": 3.64, "Cu–Pd": 3.67}, "lowest_mixture_of_other_formulas": [{"formula": "CuF2", "space_group": "P2_1/c", "share_of_atoms": 0.5, "formation_energy_eV_per_atom": -1.833, "structure_is_from": "the Materials Project"}, {"formula": "Ag2PdF6", "space_group": "P4_2/mnm", "share_of_atoms": 0.375, "formation_energy_eV_per_atom": -1.435, "structure_is_from": "OQMD"}, {"formula": "PdF2", "space_group": "Pa-3", "share_of_atoms": 0.125, "formation_energy_eV_per_atom": -1.412, "structure_is_from": "the Materials Project"}], "energy_above_that_mixture_meV_per_atom": 40}, "structure": {"cell": {"a": 6.833, "b": 6.727, "c": 6.734, "beta": 95.79}, "sites": [["Ag", "2a", 0, 0, 0], ["Cu", "4i", 0.5032, 0, 0.747], ["Pd", "2c", 0, 0, 0.5], ["F", "4i", 0.3084, 0, 0.5191], ["F", "4i", 0.3158, 0, 0.0148], ["F", "8j", 0.0076, 0.2191, 0.7323]], "relaxed_in": "r²SCAN", "before_relaxation": {"source": "a calculated one from the Alexandria database", "space_group": "C2/m", "cell": {"a": 6.998, "b": 6.747, "c": 6.932, "beta": 96}, "sites": [["Ag", "2a", 0, 0, 0], ["Cu", "4i", 0.4966, 0, 0.7457], ["Pd", "2c", 0, 0, 0.5], ["F", "4i", 0.2987, 0, 0.5255], ["F", "4i", 0.3199, 0, 0.0296], ["F", "8j", 0.0055, 0.2123, 0.7195]]}}, "notes_on_the_results": {"notes": ["Through its 6 F, Ag shares edges with 2 Pd, and corners with 8 Cu. Through its 6 F, Cu shares edges with 2 Cu, and corners with 4 Ag and 4 Pd. Through its 6 F, Pd shares edges with 2 Ag, and corners with 8 Cu.", "The formation energy is relative to fcc Ag, fcc Cu, fcc Pd (ferromagnetic in r²SCAN, unlike the real metal; the moments lower that metal by about 10 meV per Pd atom) and F₂ molecules.", "The PdF₂ in the mixture lies 2 meV per atom below its usual form, which is in space group P4_2/mnm (COD 2310524).", "The magnetic order is undecided, since the runs disagree on how the lowest states rank.", "Its Fermi level lies about 0.4 eV below a gap of about 0.6 eV, with 1 hole between them for every 12 atoms."]}, "run_times": {"relaxation_and_ground_state": ["The learned potential PET-MAD, first guess at the structure, which DFT may not use (12 atoms): 10 s on 4 vCPUs (Intel Xeon).", "r²SCAN single point, 2 runs (12 atoms): 18 s (192 k-points, light settings) and 27 s (64 k-points, spin-polarised) on 4 vCPUs (AMD EPYC).", "r²SCAN single point, 13 runs (spin-polarised): from 9 s (12 atoms, 192 k-points, light settings) to 31 s (12 atoms, 605 k-points) on 16 vCPUs (AMD EPYC), summing to 3.4 min.", "r²SCAN relaxation (12 atoms, 256 k-points, spin-polarised, 11 steps): 4.2 min on 16 vCPUs (AMD EPYC).", "r²SCAN single point, 4 runs (spin-polarised, light settings): from 18 s (12 atoms, 192 k-points) to 37 s (24 atoms, 96 k-points) on 16 vCPUs (AMD EPYC), summing to 1.9 min.", "r²SCAN relaxation (12 atoms, 605 k-points, spin-polarised, 6 steps): 53 s on 16 vCPUs (AMD EPYC).", "r²SCAN single point with band energies, 2 runs (12 atoms, 605 k-points, spin-polarised): 23 s (bands at 27 k-points) and 42 s (bands at 411 k-points) on 16 vCPUs (AMD EPYC).", "Together these used 3.1 vCPU-hours."]}}